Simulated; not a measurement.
{"formula": "Ba4SrSn5O15", "space_group": "P4/mmm", "property": "band gap under pressure", "method": {"name": "r²SCAN, from cells of slightly less and more volume with the shape and atoms relaxed, at 0 K", "program": "dft", "known_error": "In our tests of r²SCAN on nine mostly stiff crystals without moments, the gap's dE/d ln V was on average 1.0 eV from the measured one and its dE/dP 7 meV per GPa, though a soft crystal's error per GPa can be many times that."}, "notes": ["The slopes leave out spin–orbit coupling, which can change them.", "The remaining notes are on the crystal's structure and ground state.", "The gap of an oxide of Zn, Cd, In or tetravalent Sn in r²SCAN is often half the real one."], "structure": {"cell": {"a": 4.117, "c": 20.585}, "sites": [["Ba", "2g", 0, 0, 0.1979], ["Ba", "2g", 0, 0, 0.3994], ["Sr", "1a", 0, 0, 0], ["Sn", "1d", 0.5, 0.5, 0.5], ["Sn", "2h", 0.5, 0.5, 0.098], ["Sn", "2h", 0.5, 0.5, 0.2989], ["O", "1c", 0.5, 0.5, 0], ["O", "2e", 0, 0.5, 0.5], ["O", "2h", 0.5, 0.5, 0.1985], ["O", "2h", 0.5, 0.5, 0.3995], ["O", "4i", 0, 0.5, 0.0963], ["O", "4i", 0, 0.5, 0.2988]], "relaxed_in": "r²SCAN", "starting_structure": "a calculated one from the Materials Project"}, "values": {"gap_slope_with_pressure_meV_per_GPa": 80.3, "gap_slope_with_log_volume_eV": -12.8, "least_direct_gap_slope_with_log_volume_eV": null, "hydrostatic_bulk_modulus_GPa": 160}, "ground_state": {"method": "r²SCAN", "program": "dft", "energy_above_hull_meV_per_atom": 7, "band_gap_eV": 1.62, "band_gap_with_spin_orbit_eV": 1.63, "magnetic_order": "none"}, "notes_on_the_results": {"notes": ["With 2% less and more volume (steps of 0.02 in ln V), and the shape and atoms relaxed, the pressure changes by +3.35 and −3.05 GPa, which is a bulk modulus of 160 GPa. Each 1% of volume changes a by 0.33% and c by 0.34%.", "The r²SCAN gap changes by +260 meV when squeezed and by −253 meV when stretched, so dE/d ln V is −12.84 eV and dE/dP is 80.3 meV per GPa.", "The least direct gap is given no slope, since the cell folds the bands of a smaller one."]}, "run_times": {"this_property": ["r²SCAN relaxation in a fixed cell, 5 runs (25 atoms, 128 k-points): from 13 s (1 step) to 20 s (4 steps) on 16 vCPUs (AMD EPYC), summing to 85 s.", "r²SCAN single point with band energies, 3 runs (25 atoms, 32 k-points, bands at 26 k-points): 10 to 13 s each on 16 vCPUs (AMD EPYC), summing to 34 s.", "Together these used 32 vCPU-minutes."]}}